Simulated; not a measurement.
{"formula": "CdGaSbS", "space_group": "R3m", "property": "barrier to an ion's migration", "of": {"ion": "Cd", "charge": 2, "mechanism": "vacancy", "path": "the easiest"}, "method": {"name": "r²SCAN+rVV10 in a supercell, on paths from nudged elastic bands in the learned potential PET-MAD", "program": "The DFT code, with UPET 0.3.1 and ASE 3.30 for the paths", "known_error": "For doubly charged ions in crystals without moments we have compared only four barriers with measurements, which plain r²SCAN missed by 0.1 to 0.3 eV, three of them too low."}, "notes": ["The barrier is the least energy, above the lowest form of one isolated vacancy, at which the hops that were found join into an endless path. The energy to make the vacancy, its binding to other defects, and zero-point motion are left out.", "The supercell has 64 atoms and repeats every 12.0 Å, with the crystal's lattice held. The vacancy is made by removing Cd²⁺, against a uniform background charge, so no polaron goes with it.", "The potential's own figures and the size corrections come from structures that the learned potential PET-MAD relaxed and DFT didn't. The potential was trained on r²SCAN, and has no notion of charge.", "Each energy has its own size correction, for the strain between the defect and its periodic copies, which the potential finds in a cell of 256 atoms. By a sum over point charges, the charge's interaction with its copies makes the barrier too high by about 0.5 eV divided by the static permittivity, which wasn't calculated.", "The search follows a limited number of forms and hops, and can miss a lower path.", "Fixed settings of the search for hops, unless a run says otherwise: BFGS relaxes the defect's forms to 0.015 eV/Å or for 150 steps, whichever comes first. Each hop is first relaxed halfway along, in up to 5 of the roomiest ways past the atoms in between. Only hops that may bear on a barrier, and a few more, get a band, by one of those ways. Another way gets one only if its middle lies below that band's top, so a lower way can be missed. A band starts with 5 to 9 images between its ends, and has springs of 1 eV/Å² and the improved tangent. FIRE moves it to 0.3 eV/Å or for 25 steps, and then, with its top image climbing and looser limits for the others, to 0.04 eV/Å or for 80 steps. A band that passes a resting place is split there. A top image that hasn't settled is then moved on its own, by BFGS. A hop is given up if its ends relax to other places, if over 0.12 eV/Å is left on its top image, or if an atom jumps over 2.2 Å between images. In a larger cell BFGS relaxes each form and saddle to 0.01 eV/Å or for 110 steps, with a saddle kept from moving along its unstable mode, or along its band if none is found. It counts as lost there if its fastest atom's distance to one of its 4 nearest neighbours changes by over 0.3 Å. Any band still running 120 minutes into the search is stopped, and so is any relaxation at 180 minutes.", "Fixed settings of the denser bands in PET-MAD: up to 12 hops that still have no saddle, and may decide the easiest path or the barrier that was asked for, get such bands from two starts, and keep the lower. Those have 7 to 35 images between their ends, whatever number the run has set, and springs of 5 eV/Å². FIRE moves them whole for up to 250 steps, and only then do their top images climb, by BFGS. They are given up 220 minutes into the search, and in this potential the search's other two limits on time are 180 minutes longer than usual.", "Fixed settings of DFT's correction of a hop: it takes up to 10 quasi-Newton steps, which start from the potential's force constants and move no atom over 0.2 Å. They end once the next is predicted to change the energy by under 0.02 eV, or 0.06 after the last that is allowed, and that change is added. A saddle whose first forces reach 0.15 eV/Å (rms) is also tested by a step off it, if any step is left.", "The values leave out spin–orbit coupling.", "The remaining notes are on the crystal's structure and ground state.", "Without spin–orbit coupling, a narrow gap in r²SCAN+rVV10 of a compound of Sb, Te, Hg or Tl can be too wide as well as too narrow.", "With spin–orbit coupling a gap in r²SCAN+rVV10 is usually too narrow, so it needn't be nearer the real one than the gap without."], "values": {"barrier_eV": 0.81, "path_crosses_the_crystal": "in the ab plane", "hops_calculated_in_DFT": [{"between": "two Cd sites", "length_Å": 4.24, "direction": "along a", "saddle_above_the_lowest_form_eV": 0.81}], "neighbours_of_the_moving_ion": {"at_the_limiting_saddle": "1 S at 2.47 Å and 2 Sb at 3.00 Å", "nearest_other_atom_there": "S at 2.99 Å", "nearest_S_there_had_they_not_moved": "2.20 Å", "nearest_S_when_it_is_on_its_lattice_site": "3 at 2.60 Å"}, "size_correction_in_the_barrier_eV": -0.07, "by_the_learned_potential_alone": {"barrier_eV": 0.84, "energies_along_the_limiting_hop_without_size_correction_eV": [0.0, 0.19, 0.52, 0.81, 0.92, 0.78, 0.49, 0.18, 0.0], "limiting_hop_bows_by_Å": 0.7}}, "structure": {"cell": {"a": 4.239, "c": 20.65}, "sites": [["Cd", "3a", 0, 0, 0], ["Ga", "3a", 0, 0, 0.489], ["Sb", "3a", 0, 0, 0.8655], ["S", "3a", 0, 0, 0.3762]], "relaxed_in": "r²SCAN+rVV10", "starting_structure": "a calculated one, made by putting other elements into a structure from the Materials Project or the Crystallography Open Database and relaxing it with the learned potential PET-OMat"}, "ground_state": {"method": "r²SCAN+rVV10", "program": "dft", "energy_above_hull_meV_per_atom": 14, "magnetic_order": "none"}, "notes_on_the_results": {"notes": ["For the vacancy, DFT's energy is that of a structure which the potential relaxed and DFT didn't, since DFT's forces on it were already small.", "On the potential's vacancy and saddle, r²SCAN+rVV10 found forces of 0.08 eV/Å (rms). Relaxing the saddle in r²SCAN+rVV10 moved atoms by up to 0.04 Å. That took 1 step for the saddle.", "No barrier is given for all three directions, since Cd's sites don't join up in all three directions by hops of up to 6.3 Å, the longest that the search follows.", "In the supercell the potential has 0.92 eV for the saddle that limits its own easiest path, and on the same structures, with no atom moved, a second potential, PET-OMat, has 0.88 eV."]}, "run_times": {"this_property": ["The learned potential PET-MAD, relaxations and nudged elastic bands for a vacancy's hops, then single points of the smaller cell in PET-OMat (63 atoms, at least 1 path, minima and saddles relaxed again with 255 atoms): 88 s on 16 vCPUs (AMD EPYC).", "The learned potential PET-MAD, finite-difference Hessian to precondition DFT's steps, 2 runs (63 atoms): 62 s each on 4 vCPUs (AMD EPYC).", "r²SCAN+rVV10 single point (63 atoms, 4 k-points, charged cell): 66 s on 4 vCPUs (Intel Xeon).", "r²SCAN+rVV10 single point, 2 runs (63 atoms, 4 k-points, charged cell): 12 to 34 s each on 16 vCPUs.", "Together these used 48 vCPU-minutes."]}}